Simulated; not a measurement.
{"formula": "BaAlGeF", "space_group": "P4/nmm", "property": "Seebeck coefficient against doping and temperature", "of": {"carriers": "electrons"}, "method": {"name": "Boltzmann equation at a constant relaxation time, on HSE06's bands with spin–orbit coupling, as our own script fitted them to its levels and r²SCAN's", "program": "The DFT code and BoltzTraP2 26.3.1", "known_error": "In our tests on five undoped semimetals at 300 K, it had the wrong sign in two, and missed the measured coefficients by 8 to 79 μV/K, while it gave another, Fe₂VAl, a false gap of about 1 eV. In later tests with the DFT code on ScAs and WSi₂, whose bands overlap by over 1 eV, it had the right signs, and missed their small coefficients by up to 7 μV/K. Our only test on a doped crystal whose bands overlap by over 0.1 eV in r²SCAN was Cu₃SbSe₄, which is really a semiconductor, and there it missed measured coefficients by up to 370 μV/K. Our checks add no k-points between the lines that a note describes, so a value can occasionally be off by several times what they show, above all where many bands cross near an edge, as in a supercell. The valence and conduction bands come so close near the Fermi level that the interpolation may not follow them, which our checks wouldn't show. That can put the mean conductivities about 10% off, the first set's mean coefficients about 10% or 10 μV/K, whichever is more, and the other values perhaps further."}, "notes": ["Each mass is that of one parabolic band with as many electrons and the same conductivity or Seebeck coefficient. Those are of the electrons alone, and count the undoped crystal's own among them.", "While one sign of carrier conducts, the coefficient depends on how the relaxation time changes with energy, and not on its length. The second set of values has scattering in proportion to the density of states, which in doped crystals missed measurements by more, nearly always falling short, and sometimes had the wrong sign. Among undoped semimetals it had the measured sign in CoSi, NbP, NbAs, TaAs and ScAs, but on r²SCAN's bands not in Fe₂VAl.", "Doping only moves the Fermi level in the static crystal's bands, which is crude at 10²¹ per cm³. Phonon drag and polarons are left out, and whether the crystal can be so doped or so heated isn't calculated."], "caution": "Some of these results are doubtful; see the notes after them.", "structure": {"origin_choice": 2, "cell": {"a": 4.227, "c": 9.894}, "sites": [["Ba", "2c", 0.25, 0.25, 0.3418], ["Al", "2a", 0.75, 0.25, 0], ["Ge", "2c", 0.25, 0.25, 0.8452], ["F", "2b", 0.75, 0.25, 0.5]], "relaxed_in": "r²SCAN", "starting_structure": "a calculated one from the Materials Project"}, "values": {"net_doping_per_cm3": [1e+18, 1e+19, 1e+20, 1e+21], "seebeck_coefficient_microvolt_per_K": {"300 K": [15, 14, 3, -15], "600 K": [34, 33, 24, -30], "900 K": [39, 39, 30, -43]}, "seebeck_coefficient_with_scattering_by_density_of_states_microvolt_per_K": {"300 K": [-24, -26, -43, 8], "600 K": [-41, -43, -56, 4], "900 K": [-45, -46, -53, -5]}, "seebeck_coefficient_by_axis_microvolt_per_K": {"a": {"300 K": [15, 14, 3, -15], "600 K": [34, 33, 24, -29], "900 K": [39, 39, 30, -43]}, "c": {"300 K": [null, null, null, null], "600 K": [null, null, null, null], "900 K": [null, null, null, null]}}, "conductivity_over_relaxation_time_1e18_per_ohm_m_s": {"300 K": [38, 38, 38, 71], "600 K": [44, 44, 42, 71], "900 K": [49, 48, 47, 72]}, "conductivity_over_relaxation_time_by_axis_1e18_per_ohm_m_s": {"a": {"300 K": [57, 57, 56, 110], "600 K": [66, 66, 63, 110], "900 K": [73, 72, 70, 110]}, "c": {"300 K": [null, null, null, null], "600 K": [null, null, null, null], "900 K": [null, null, null, null]}}, "undoped_seebeck_coefficient_microvolt_per_K": {"300 K": 15, "600 K": 34, "900 K": 39}, "undoped_seebeck_coefficient_with_scattering_by_density_of_states_microvolt_per_K": {"300 K": -24, "600 K": -41, "900 K": -45}, "undoped_seebeck_coefficient_by_axis_microvolt_per_K": {"a": {"300 K": 15, "600 K": 34, "900 K": 39}, "c": {"300 K": null, "600 K": null, "900 K": null}}, "undoped_conductivity_over_relaxation_time_1e18_per_ohm_m_s": {"300 K": 38, "600 K": 44, "900 K": 49}, "undoped_conductivity_over_relaxation_time_by_axis_1e18_per_ohm_m_s": {"a": {"300 K": 57, "600 K": 66, "900 K": 73}, "c": {"300 K": null, "600 K": null, "900 K": null}}, "undoped_carriers_of_each_sign_per_cm3": {"300 K": 9.7e+19, "600 K": 1.6e+20, "900 K": 2.1e+20}, "fermi_level_above_the_conduction_band_bottom_eV": {"300 K": [0.09, 0.09, 0.11, 0.58], "600 K": [0.1, 0.1, 0.13, 0.57], "900 K": [0.12, 0.12, 0.14, 0.56]}, "conductivity_mass_in_electron_masses": {"300 K": [0.11, 0.11, 0.14, 0.4], "600 K": [0.17, 0.18, 0.2, 0.4], "900 K": [0.23, 0.23, 0.25, 0.39]}, "seebeck_mass_in_electron_masses": {"300 K": [0.5, 0.49, 0.45, 0.49], "600 K": [0.43, 0.43, 0.39, 0.49], "900 K": [0.4, 0.39, 0.38, 0.49]}, "highest_power_factor_over_relaxation_time_1e10_W_per_m_K2_s": {"300 K": 1.6, "600 K": 6.2, "900 K": 13}, "doping_at_that_power_factor_per_cm3": {"300 K": 1e+21, "600 K": 1e+21, "900 K": 1e+21}, "seebeck_coefficient_at_that_power_factor_microvolt_per_K": {"300 K": -15, "600 K": -30, "900 K": -43}, "overlap_of_these_bands_eV": 0.12}, "ground_state": {"method": "r²SCAN", "program": "dft", "energy_above_hull_meV_per_atom": 0, "magnetic_order": "none"}, "notes_on_the_results": {"notes": ["The bands are r²SCAN's, corrected by a fit to HSE06's own levels at 69 k-points. Near the edges the fit misses a point that is left out of it by about 7 meV, on average.", "The bands have an overlap of 0.12 eV, against an overlap of 0.11 eV in r²SCAN with spin–orbit coupling. A narrow gap or an overlap can change much with the method, and these results with it.", "Within 0.3 eV of their bottom, the conduction bands have minima at a point near k = (0.06, 0.05, 0) (4 valleys). Here k is in the reciprocal axes of the conventional cell. Valleys with a barrier of under 15 meV between them count as one. Where two bands cross, the interpolation can make the crossing look like a valley.", "The sums count the calculated bands' states within 1.2 eV of the band edges, with BoltzTraP2's limit on the Fermi function's argument (fd._FD_XMAX) set to 60. For the second set, our script finds the mean squared velocity at each energy in bins of 0.005 meV, on up to eight randomly shifted k-meshes.", "BoltzTraP2 interpolated the bands from 833 k-points that symmetry leaves distinct, and misses further points near the edges by about 3 meV. The crystal's lattice planes lie up to 9.9 Å apart, so each k-point near a band edge was put on a line of 16 across the zone, at right angles to those planes. As a check, the sums were repeated with lines of half as many, and with a Fourier series that is smoother from one line to the next, and on a coarser mesh of the interpolated bands, each time with other random shifts. That changes the given tables of Seebeck coefficients and conductivities by 2% or less, with a coefficient's size taken as at least 86 μV/K and at most 500. Any that it changes by over 5%, or doesn't give, is null, as is an axis's coefficient wherever its conductivity is. So is any mass or power factor that rests on one, or itself changes by over 10%, or whose best doping isn't settled. The values along an axis are null wherever it conducts under 2% as well as the best, since the fit's errors of a few meV can exceed the bands' own dispersion along it.", "If the real crystal has a gap, even HSE06 may leave it too narrow or closed, since the structure was relaxed without one, which can move the bonds that set it.", "The undoped crystal's own electrons and holes change the coefficient by 10 μV/K or more up to 10²⁰ per cm³ at 300 K, up to 10²⁰ at 600 K and up to 10²⁰ at 900 K, and the second set's often at heavier doping and lower temperature too. Those values, of which some even have their sign reversed, hang on the overlap, and on giving electrons and holes the same relaxation time.", "The undoped values hang on the overlap, and the coefficient above all on the assumption that electrons and holes have the same relaxation time. At 300, 600 and 900 K the two sets disagree even in its sign, so the bands alone don't settle it.", "The values without an axis are for grains of all orientations side by side. It can conduct under 5% as well along c as it does at best, so the coefficient there is of little use, and a few carriers of the other sign can set it.", "The highest power factor is sought among the dopings of 10¹⁷ to 10²¹ per cm³ that give the coefficient the carriers' own sign, and leave the Fermi level within 0.5 eV of the overlap. At 300, 600 and 900 K it is still rising at one of those limits. At 300, 600 and 900 K its coefficient is under 100 μV/K in size, so the carriers' own conduction of heat would leave a poor thermoelectric.", "The remaining notes are on the crystal's structure and ground state.", "The ground state's bands, in r²SCAN, touch or overlap only slightly, and that functional can close a real gap."]}, "run_times": {"this_property": ["r²SCAN+SOC single point with band energies, 9 runs (8 atoms, 294 k-points): from 12 s (bands at 10 k-points) to 44 s (bands at 162 k-points) on 16 vCPUs, summing to 3.9 min.", "Gaussian-process model of a hybrid's correction to the bands, 4 runs: 2 to 4 s each on 4 vCPUs (AMD EPYC), summing to 11 s.", "HSE06+SOC single point with band energies, 3 runs (8 atoms, 36 k-points, light settings): from 78 s (bands at 23 k-points) to 91 s (bands at 18 k-points) on 16 vCPUs (AMD EPYC), summing to 4.2 min.", "BoltzTraP2, band interpolation and Boltzmann transport, 4 runs (8 atoms, 5 bands): from 26 s to 47 s (both of those: 833 irreducible k-points) on 4 vCPUs (AMD EPYC), summing to 2.4 min.", "BoltzTraP2, band interpolation and search for valleys (8 atoms, 5 bands, 514 irreducible k-points): 18 s on 4 vCPUs (AMD EPYC).", "Together these used 2.3 vCPU-hours."]}}